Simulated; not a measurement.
{"material": "amorphous Y₀.₈Al₀.₂O₁.₅ on Si₃Ge", "family": "amorphous insulators on silicon, germanium and other cubic channels", "design": {"channel": "Si3Ge", "host": "Y", "guest": "Al", "share": 0.2, "nitrogen": 0}, "what": "one periodic stack of amorphous Y₀.₈Al₀.₂O₁.₅ and Si₃Ge(001), with two interfaces", "formula": "Al9Y37Ge24O85Si64", "method": "A stack is periodic, with two abrupt interfaces on Si₃Ge(001), and has no native oxide, interlayer, hydrogen or fixed charge. The insulator has just enough extra anions to take the electrons of the faces' cut bonds. The channel is an unstrained, ordered cell of eight atoms, and not a random alloy. The insulator was melted and quenched between the faces by the learned potential PET-MAD, with every mass set to 25 u, under restraints that keep the channel whole, its back bonds free of anions, the anions apart and the film unpolarised. Then r²SCAN relaxed it for up to about eight steps at one k-point, with the channel's inner planes held, and lined up the two sides by the potentials at their atoms. The insulator's edges are medians over 6 cells of the glass alone, which PET-MAD quenched and r²SCAN relaxed. They are from PBE0 with 1/ε∞ of exact exchange, in one snapshot of PET-MAD's zero-point and 300 K vibrations. The channel's edges are HSE06's at r²SCAN's lattice, with the valence edge raised as spin–orbit coupling raises r²SCAN's. The code is our DFT code, but for the channel's lattice and spin–orbit shift and the glass's ε∞, which are VASP's.", "check_against_measurements": {"summary": "This method failed its check, against internal photoemission from one group on 12 channels and photoemission from seven groups on silicon. Between channels, a change in the insulator's conduction edge over the channel's valence edge was 0.68 eV off (root mean square), where 0.5 was allowed and predicting no change gives 0.70. A change of insulator was 0.69 eV off for electrons, against 0.64, and 0.87 for holes, against 0.92. Without silica, both were about twice as far off as predicting no change. Against internal photoemission, the conduction edges of insulators other than silica lay 0.5 eV too low on silicon, on average, and 0.5 eV too high on germanium. Barriers for holes were 0.7 eV too high on average, and Al₂O₃'s and HfO₂'s on silicon 0.9 to 2.3 eV too high. Nine of the alloy channels weren't compared, SiGe among them. The channel's gap, which the barrier for electrons subtracts, is unchecked, as are the density, the permittivity and the bonds.", "properties": {}}, "caveats": ["The potential feels no long-range field, and it sets where the ions near the interface end up, and so the interface's dipole. Melting eight pairs again in r²SCAN moved their mean barriers by up to 0.7 eV, and the standard errors leave that out.", "A stack has a gap if r²SCAN gives it over 0.3 eV at its one k-point. The others are averaged in, and the mean is unsound if they are the majority.", "By our own rule, a cell is partly crystallised if its cations' strongest Bragg peak is over half a perfect crystal's. Glassy ones have 0.15 to 0.4 of it, and some lie between.", "The hybrid's gaps of these glasses can miss those of real films by about 2 eV either way. Silica's is 9.9 eV against a measured 8.9 (Afanas'ev and Stesmans, 2000)."], "against_photoemission": "This very pair wasn't compared. In the check's Y₂O₃ on Si, the insulator's conduction edge over the channel's valence edge is 0.13 eV below the median of 2 series of measurements (whose values span 0.4 eV), and the barrier for holes is 0.14 eV below the median of 2 series of measurements (whose values span 0.8 eV). This design may miss by another amount.", "this_stack": {"electron_barrier_ev": 2.135, "hole_barrier_ev": 3.045, "r2scan_gap_at_one_k_point_ev": 1.183}, "mean_of_all_stacks": {"electron_barrier_ev": 2.164, "hole_barrier_ev": 3.016, "percent_with_a_gap": 90.0}, "partly_crystallised": false, "strongest_bragg_peak_of_the_cations": 0.198, "mean_atom_of_the_channel_faces": {"bonds_to_insulator_anions": 2.0, "bonds_to_insulator_cations": 0.0, "bonds_along_the_face": 0.0, "share_with_under_four_bonds": 0.0}, "largest_force_left_ev_angstrom": 0.061, "quench_ps": 13.8, "structure_from_learned_potential": {"lattice_angstrom": [[10.99, 0.0, 0.0], [0.0, 10.99, 0.0], [0.0, 0.0, 30.968]], "sites_fractional": [["Si", 0.9766, 0.9849, 0.4425], ["Si", 0.2728, 0.2767, 0.4481], ["Si", 0.9673, 0.4835, 0.446], ["Si", 0.2771, 0.786, 0.4543], ["Si", 0.4704, 0.0015, 0.4428], ["Si", 0.7822, 0.2639, 0.4421], ["Si", 0.4737, 0.4914, 0.4497], ["Si", 0.7738, 0.7755, 0.4471], ["Ge", 0.1224, 0.3791, 0.4047], ["Si", 0.3679, 0.137, 0.3984], ["Ge", 0.1274, 0.8726, 0.4037], ["Si", 0.3742, 0.637, 0.4057], ["Ge", 0.6228, 0.3772, 0.4055], ["Si", 0.8843, 0.1302, 0.3965], ["Ge", 0.6247, 0.8833, 0.4044], ["Si", 0.87, 0.6286, 0.4011], ["Si", 0.0087, 0.2542, 0.3546], ["Ge", 0.2473, 0.0016, 0.3554], ["Si", 0.0018, 0.7476, 0.3567], ["Ge", 0.2502, 0.5073, 0.358], ["Si", 0.5028, 0.253, 0.356], ["Ge", 0.7497, 0.0035, 0.3551], ["Si", 0.5023, 0.7525, 0.3579], ["Ge", 0.7464, 0.5015, 0.3562], ["Si", 0.1236, 0.1264, 0.3105], ["Si", 0.3764, 0.3736, 0.3105], ["Si", 0.1236, 0.6264, 0.3105], ["Si", 0.3764, 0.8736, 0.3105], ["Si", 0.6236, 0.1264, 0.3105], ["Si", 0.8764, 0.3736, 0.3105], ["Si", 0.6236, 0.6264, 0.3105], ["Si", 0.8764, 0.8736, 0.3105], ["Si", 0.9986, 0.0014, 0.2671], ["Si", 0.2514, 0.2486, 0.2671], ["Si", 0.9986, 0.5014, 0.2671], ["Si", 0.2514, 0.7486, 0.2671], ["Si", 0.4986, 0.0014, 0.2671], ["Si", 0.7514, 0.2486, 0.2671], ["Si", 0.4986, 0.5014, 0.2671], ["Si", 0.7514, 0.7486, 0.2671], ["Ge", 0.1236, 0.3736, 0.2228], ["Si", 0.3764, 0.1264, 0.2228], ["Ge", 0.1236, 0.8736, 0.2228], ["Si", 0.3764, 0.6264, 0.2228], ["Ge", 0.6236, 0.3736, 0.2228], ["Si", 0.8764, 0.1264, 0.2228], ["Ge", 0.6236, 0.8736, 0.2228], ["Si", 0.8764, 0.6264, 0.2228], ["Si", 0.9986, 0.2486, 0.1774], ["Ge", 0.2514, 0.0014, 0.1774], ["Si", 0.9986, 0.7486, 0.1774], ["Ge", 0.2514, 0.5014, 0.1774], ["Si", 0.4986, 0.2486, 0.1774], ["Ge", 0.7514, 0.0014, 0.1774], ["Si", 0.4986, 0.7486, 0.1774], ["Ge", 0.7514, 0.5014, 0.1774], ["Si", 0.1236, 0.1264, 0.1331], ["Si", 0.3764, 0.3736, 0.1331], ["Si", 0.1236, 0.6264, 0.1331], ["Si", 0.3764, 0.8736, 0.1331], ["Si", 0.6236, 0.1264, 0.1331], ["Si", 0.8764, 0.3736, 0.1331], ["Si", 0.6236, 0.6264, 0.1331], ["Si", 0.8764, 0.8736, 0.1331], ["Si", 0.0027, 0.9997, 0.0869], ["Si", 0.2542, 0.2462, 0.0889], ["Si", 0.9987, 0.5051, 0.0894], ["Si", 0.2532, 0.7459, 0.0913], ["Si", 0.5036, 0.9966, 0.0904], ["Si", 0.7583, 0.2432, 0.0895], ["Si", 0.5029, 0.4976, 0.0892], ["Si", 0.7555, 0.7458, 0.0878], ["Ge", 0.123, 0.3736, 0.0474], ["Si", 0.3894, 0.1257, 0.0458], ["Ge", 0.1301, 0.8631, 0.0446], ["Si", 0.3798, 0.6275, 0.0473], ["Ge", 0.6284, 0.3652, 0.046], ["Si", 0.8875, 0.1311, 0.041], ["Ge", 0.6222, 0.8654, 0.0447], ["Si", 0.8898, 0.6343, 0.0408], ["Si", 0.9959, 0.2786, 0.9959], ["Ge", 0.2862, 0.9715, 0.0048], ["Si", 0.0407, 0.7298, 0.992], ["Ge", 0.242, 0.5132, 0.003], ["Si", 0.53, 0.2241, 0.9983], ["Ge", 0.7378, 0.0106, 0.0026], ["Si", 0.4826, 0.7542, 0.9986], ["Ge", 0.7755, 0.4787, 0.0034], ["O", 0.8459, 0.6342, 0.8764], ["O", 0.5194, 0.1896, 0.7129], ["O", 0.1575, 0.2063, 0.605], ["O", 0.9847, 0.7153, 0.6775], ["O", 0.6864, 0.723, 0.6073], ["O", 0.7168, 0.7277, 0.4911], ["Al", 0.1439, 0.3708, 0.6032], ["O", 0.8244, 0.6048, 0.7734], ["O", 0.5343, 0.1367, 0.8286], ["O", 0.2354, 0.033, 0.9566], ["Y", 0.3113, 0.9816, 0.7675], ["O", 0.1903, 0.9419, 0.8221], ["O", 0.1023, 0.9688, 0.6526], ["O", 0.5002, 0.5466, 0.4977], ["O", 0.6476, 0.8141, 0.8759], ["O", 0.1326, 0.618, 0.978], ["O", 0.2247, 0.7547, 0.5025], ["Y", 0.2733, 0.2372, 0.9334], ["O", 0.8966, 0.9674, 0.7329], ["Al", 0.6229, 0.1524, 0.5142], ["O", 0.0207, 0.1394, 0.8215], ["O", 0.3224, 0.7912, 0.7406], ["O", 0.0302, 0.0286, 0.489], ["O", 0.0441, 0.3857, 0.5567], ["Y", 0.4487, 0.7756, 0.8931], ["O", 0.7754, 0.9375, 0.9557], ["O", 0.4363, 0.8356, 0.8213], ["Y", 0.4205, 0.472, 0.8116], ["O", 0.3112, 0.3594, 0.8709], ["Y", 0.8907, 0.2883, 0.6643], ["O", 0.7428, 0.3434, 0.6187], ["Al", 0.4685, 0.3454, 0.7193], ["O", 0.7055, 0.8119, 0.7858], ["O", 0.0098, 0.8019, 0.9483], ["Y", 0.2081, 0.2315, 0.8283], ["Y", 0.3569, 0.5479, 0.6726], ["O", 0.1651, 0.5673, 0.7], ["O", 0.8252, 0.3786, 0.805], ["O", 0.8712, 0.0844, 0.6597], ["O", 0.6298, 0.1242, 0.9848], ["Y", 0.8885, 0.7049, 0.6111], ["O", 0.7846, 0.0856, 0.8185], ["Y", 0.8372, 0.8166, 0.9086], ["O", 0.6424, 0.442, 0.8705], ["O", 0.5265, 0.9985, 0.7582], ["O", 0.5167, 0.676, 0.9561], ["Y", 0.4365, 0.3818, 0.5463], ["O", 0.0706, 0.6695, 0.5684], ["Y", 0.5985, 0.678, 0.5429], ["Y", 0.0783, 0.1751, 0.5368], ["Al", 0.0036, 0.5389, 0.5434], ["O", 0.3512, 0.0122, 0.6259], ["O", 0.3527, 0.3299, 0.6729], ["Al", 0.8991, 0.1115, 0.8587], ["O", 0.22, 0.1202, 0.8834], ["O", 0.9651, 0.4352, 0.7271], ["Y", 0.6981, 0.6463, 0.8307], ["O", 0.5613, 0.5886, 0.7815], ["Y", 0.6196, 0.9555, 0.8237], ["O", 0.4239, 0.1997, 0.573], ["Y", 0.4137, 0.0054, 0.5509], ["Y", 0.4601, 0.1709, 0.642], ["Y", 0.1704, 0.7913, 0.6904], ["Y", 0.0074, 0.5308, 0.8022], ["Y", 0.523, 0.4792, 0.9268], ["O", 0.8875, 0.8709, 0.4604], ["O", 0.0445, 0.1948, 0.7081], ["Al", 0.012, 0.0371, 0.6953], ["O", 0.8944, 0.3788, 0.9784], ["Y", 0.7272, 0.4481, 0.7448], ["O", 0.3324, 0.1793, 0.7745], ["Y", 0.0511, 0.8576, 0.5303], ["Y", 0.6569, 0.5207, 0.6381], ["Y", 0.6805, 0.2688, 0.8383], ["Y", 0.5411, 0.8313, 0.6391], ["Y", 0.2848, 0.6673, 0.5727], ["O", 0.6168, 0.3071, 0.5304], ["O", 0.7489, 0.1696, 0.4804], ["O", 0.8517, 0.5479, 0.5641], ["O", 0.0376, 0.4717, 0.8723], ["Y", 0.1749, 0.3598, 0.7189], ["O", 0.5738, 0.4406, 0.6933], ["O", 0.9491, 0.9592, 0.8734], ["O", 0.6147, 0.0303, 0.6436], ["O", 0.2862, 0.7177, 0.6377], ["Y", 0.149, 0.9422, 0.898], ["O", 0.8371, 0.2372, 0.8856], ["Al", 0.4974, 0.1657, 0.7726], ["O", 0.0863, 0.2488, 0.9575], ["O", 0.8911, 0.1748, 0.5638], ["Y", 0.5294, 0.7648, 0.7471], ["O", 0.7138, 0.5059, 0.952], ["O", 0.2685, 0.4668, 0.5891], ["O", 0.2285, 0.5585, 0.8194], ["O", 0.4983, 0.0851, 0.4858], ["O", 0.5063, 0.6767, 0.6807], ["O", 0.4542, 0.8037, 0.5668], ["O", 0.3924, 0.8612, 0.979], ["O", 0.5523, 0.3281, 0.777], ["Y", 0.702, 0.0511, 0.7068], ["O", 0.0174, 0.5546, 0.4879], ["Y", 0.0081, 0.939, 0.7945], ["O", 0.3776, 0.8974, 0.4651], ["Y", 0.2442, 0.7467, 0.8104], ["O", 0.9052, 0.876, 0.5765], ["O", 0.4738, 0.2845, 0.9551], ["O", 0.3565, 0.4452, 0.743], ["O", 0.3774, 0.3789, 0.4649], ["O", 0.1785, 0.9923, 0.5609], ["Y", 0.79, 0.0318, 0.5956], ["Al", 0.1941, 0.0462, 0.6158], ["Al", 0.0009, 0.5438, 0.6853], ["O", 0.0533, 0.4178, 0.6476], ["O", 0.7804, 0.2519, 0.722], ["O", 0.6255, 0.0387, 0.5538], ["O", 0.8721, 0.3726, 0.4652], ["O", 0.4372, 0.5902, 0.875], ["O", 0.2435, 0.7616, 0.8859], ["O", 0.1319, 0.9665, 0.7346], ["Y", 0.8016, 0.3479, 0.553], ["O", 0.1067, 0.3518, 0.7849], ["O", 0.2243, 0.2253, 0.4933], ["Y", 0.2144, 0.541, 0.8908], ["O", 0.043, 0.7415, 0.7865], ["Y", 0.8573, 0.439, 0.9007], ["O", 0.5122, 0.533, 0.5864], ["Y", 0.8365, 0.7654, 0.7312], ["Y", 0.9359, 0.2464, 0.7692], ["O", 0.6761, 0.8427, 0.6985], ["O", 0.3021, 0.4601, 0.953], ["O", 0.8305, 0.5498, 0.6711]]}, "structure_after_r2scan": {"lattice_angstrom": [[10.99, 0.0, 0.0], [0.0, 10.99, 0.0], [0.0, 0.0, 30.968]], "sites_fractional": [["Si", 0.9674, 0.9832, 0.4411], ["Si", 0.2637, 0.2736, 0.4471], ["Si", 0.9614, 0.4854, 0.4436], ["Si", 0.2702, 0.7863, 0.4527], ["Si", 0.4633, 0.0025, 0.4413], ["Si", 0.7756, 0.2648, 0.4416], ["Si", 0.4658, 0.4888, 0.4484], ["Si", 0.7646, 0.7733, 0.4455], ["Ge", 0.1169, 0.3795, 0.4038], ["Si", 0.3622, 0.1372, 0.3973], ["Ge", 0.1211, 0.8734, 0.403], ["Si", 0.3703, 0.6372, 0.4051], ["Ge", 0.6163, 0.3762, 0.4054], ["Si", 0.8779, 0.1309, 0.3961], ["Ge", 0.6185, 0.8844, 0.4039], ["Si", 0.864, 0.6291, 0.3996], ["Si", 0.0058, 0.2521, 0.3542], ["Ge", 0.2451, 0.9998, 0.3546], ["Si", 0.999, 0.746, 0.3558], ["Ge", 0.249, 0.5059, 0.3573], ["Si", 0.5, 0.2512, 0.3554], ["Ge", 0.7472, 0.0018, 0.3546], ["Si", 0.4998, 0.7512, 0.3572], ["Ge", 0.7436, 0.4986, 0.3555], ["Si", 0.1236, 0.1264, 0.3105], ["Si", 0.3764, 0.3736, 0.3105], ["Si", 0.1236, 0.6264, 0.3105], ["Si", 0.3764, 0.8736, 0.3105], ["Si", 0.6236, 0.1264, 0.3105], ["Si", 0.8764, 0.3736, 0.3105], ["Si", 0.6236, 0.6264, 0.3105], ["Si", 0.8764, 0.8736, 0.3105], ["Si", 0.9986, 0.0014, 0.2671], ["Si", 0.2514, 0.2486, 0.2671], ["Si", 0.9986, 0.5014, 0.2671], ["Si", 0.2514, 0.7486, 0.2671], ["Si", 0.4986, 0.0014, 0.2671], ["Si", 0.7514, 0.2486, 0.2671], ["Si", 0.4986, 0.5014, 0.2671], ["Si", 0.7514, 0.7486, 0.2671], ["Ge", 0.1236, 0.3736, 0.2228], ["Si", 0.3764, 0.1264, 0.2228], ["Ge", 0.1236, 0.8736, 0.2228], ["Si", 0.3764, 0.6264, 0.2228], ["Ge", 0.6236, 0.3736, 0.2228], ["Si", 0.8764, 0.1264, 0.2228], ["Ge", 0.6236, 0.8736, 0.2228], ["Si", 0.8764, 0.6264, 0.2228], ["Si", 0.9986, 0.2486, 0.1774], ["Ge", 0.2514, 0.0014, 0.1774], ["Si", 0.9986, 0.7486, 0.1774], ["Ge", 0.2514, 0.5014, 0.1774], ["Si", 0.4986, 0.2486, 0.1774], ["Ge", 0.7514, 0.0014, 0.1774], ["Si", 0.4986, 0.7486, 0.1774], ["Ge", 0.7514, 0.5014, 0.1774], ["Si", 0.1236, 0.1264, 0.1331], ["Si", 0.3764, 0.3736, 0.1331], ["Si", 0.1236, 0.6264, 0.1331], ["Si", 0.3764, 0.8736, 0.1331], ["Si", 0.6236, 0.1264, 0.1331], ["Si", 0.8764, 0.3736, 0.1331], ["Si", 0.6236, 0.6264, 0.1331], ["Si", 0.8764, 0.8736, 0.1331], ["Si", 0.0028, 0.9985, 0.0866], ["Si", 0.2547, 0.245, 0.0888], ["Si", 0.9994, 0.5044, 0.0899], ["Si", 0.2515, 0.7472, 0.0905], ["Si", 0.5037, 0.9948, 0.0897], ["Si", 0.7565, 0.2428, 0.0889], ["Si", 0.5034, 0.4956, 0.0891], ["Si", 0.7557, 0.7452, 0.0876], ["Ge", 0.1212, 0.3721, 0.0481], ["Si", 0.3872, 0.1227, 0.0444], ["Ge", 0.1294, 0.865, 0.0418], ["Si", 0.377, 0.6228, 0.0477], ["Ge", 0.626, 0.3634, 0.0441], ["Si", 0.8829, 0.1259, 0.0408], ["Ge", 0.6222, 0.862, 0.0436], ["Si", 0.8893, 0.6311, 0.0404], ["Si", 0.9938, 0.2726, 0.9983], ["Ge", 0.2893, 0.9685, 0.0008], ["Si", 0.038, 0.7257, 0.9914], ["Ge", 0.2385, 0.5097, 0.0033], ["Si", 0.5286, 0.218, 0.997], ["Ge", 0.7363, 0.0051, 0.0003], ["Si", 0.4815, 0.7463, 0.9994], ["Ge", 0.7772, 0.4757, 0.0024], ["O", 0.8506, 0.6171, 0.8673], ["O", 0.491, 0.1786, 0.7131], ["O", 0.1383, 0.2039, 0.6037], ["O", 0.9736, 0.705, 0.6728], ["O", 0.6708, 0.7244, 0.6053], ["O", 0.7065, 0.7252, 0.4895], ["Al", 0.1239, 0.3689, 0.6003], ["O", 0.812, 0.5956, 0.771], ["O", 0.5185, 0.126, 0.8289], ["O", 0.2525, 0.0211, 0.9491], ["Y", 0.288, 0.9772, 0.767], ["O", 0.174, 0.9292, 0.8219], ["O", 0.0869, 0.9612, 0.6507], ["O", 0.4922, 0.5426, 0.4965], ["O", 0.6412, 0.7974, 0.8744], ["O", 0.1316, 0.6153, 0.9772], ["O", 0.2183, 0.754, 0.5009], ["Y", 0.2663, 0.2275, 0.9314], ["O", 0.879, 0.9492, 0.7301], ["Al", 0.6133, 0.1532, 0.5133], ["O", 0.0013, 0.1263, 0.8159], ["O", 0.3047, 0.7836, 0.7403], ["O", 0.0176, 0.0269, 0.488], ["O", 0.0301, 0.3821, 0.5521], ["Y", 0.4387, 0.7638, 0.8936], ["O", 0.7711, 0.9298, 0.953], ["O", 0.4261, 0.8203, 0.8221], ["Y", 0.4056, 0.4608, 0.8117], ["O", 0.3024, 0.349, 0.8706], ["Y", 0.8765, 0.2723, 0.6612], ["O", 0.7318, 0.3562, 0.6196], ["Al", 0.4475, 0.3362, 0.7196], ["O", 0.6867, 0.8005, 0.783], ["O", 0.002, 0.7919, 0.9466], ["Y", 0.1769, 0.2399, 0.8289], ["Y", 0.3376, 0.5378, 0.6726], ["O", 0.1427, 0.5516, 0.6984], ["O", 0.8026, 0.3686, 0.8018], ["O", 0.8526, 0.0685, 0.6583], ["O", 0.6278, 0.1184, 0.9822], ["Y", 0.875, 0.7021, 0.6078], ["O", 0.7658, 0.0746, 0.817], ["Y", 0.8284, 0.802, 0.9069], ["O", 0.6373, 0.4305, 0.8717], ["O", 0.5037, 0.9898, 0.759], ["O", 0.5153, 0.6672, 0.9568], ["Y", 0.4222, 0.3799, 0.545], ["O", 0.0608, 0.667, 0.5661], ["Y", 0.5848, 0.6791, 0.5412], ["Y", 0.0626, 0.173, 0.5351], ["Al", 0.993, 0.5376, 0.5405], ["O", 0.3337, 0.0101, 0.6242], ["O", 0.3299, 0.3236, 0.6725], ["Al", 0.8853, 0.0985, 0.8554], ["O", 0.1747, 0.1243, 0.8827], ["O", 0.9325, 0.4129, 0.7173], ["Y", 0.6857, 0.6356, 0.8278], ["O", 0.545, 0.5784, 0.7801], ["Y", 0.603, 0.9435, 0.8227], ["O", 0.4098, 0.1982, 0.5718], ["Y", 0.3999, 0.0061, 0.5492], ["Y", 0.4413, 0.1683, 0.6414], ["Y", 0.1538, 0.7838, 0.6891], ["Y", 0.985, 0.533, 0.8082], ["Y", 0.5213, 0.4715, 0.9279], ["O", 0.8787, 0.8685, 0.4583], ["O", 0.0273, 0.1823, 0.706], ["Al", 0.9933, 0.0244, 0.6937], ["O", 0.8939, 0.3714, 0.9779], ["Y", 0.7135, 0.4389, 0.7408], ["O", 0.3089, 0.1739, 0.7773], ["Y", 0.042, 0.8536, 0.528], ["Y", 0.6328, 0.5271, 0.6392], ["Y", 0.6655, 0.2578, 0.8377], ["Y", 0.5189, 0.8275, 0.638], ["Y", 0.2747, 0.6629, 0.5721], ["O", 0.6041, 0.3062, 0.5308], ["O", 0.7432, 0.1748, 0.4813], ["O", 0.8414, 0.5486, 0.5608], ["O", 0.0341, 0.4486, 0.8745], ["Y", 0.1546, 0.3521, 0.7185], ["O", 0.5515, 0.4284, 0.6916], ["O", 0.9338, 0.9459, 0.8704], ["O", 0.595, 0.0268, 0.642], ["O", 0.2739, 0.7128, 0.6374], ["Y", 0.136, 0.9358, 0.8957], ["O", 0.8282, 0.2257, 0.8828], ["Al", 0.4748, 0.1567, 0.7738], ["O", 0.0877, 0.2332, 0.9621], ["O", 0.8758, 0.1744, 0.5673], ["Y", 0.5095, 0.7558, 0.7463], ["O", 0.7181, 0.5067, 0.9505], ["O", 0.252, 0.4618, 0.5879], ["O", 0.2177, 0.5472, 0.8211], ["O", 0.4904, 0.0874, 0.4839], ["O", 0.4912, 0.6651, 0.6785], ["O", 0.4395, 0.8044, 0.5654], ["O", 0.3934, 0.8527, 0.9787], ["O", 0.532, 0.3172, 0.7764], ["Y", 0.6818, 0.0421, 0.7058], ["O", 0.0105, 0.5577, 0.4854], ["Y", 0.9903, 0.923, 0.7923], ["O", 0.37, 0.8989, 0.4634], ["Y", 0.2338, 0.7359, 0.8108], ["O", 0.8935, 0.8711, 0.5734], ["O", 0.4707, 0.2776, 0.9537], ["O", 0.3362, 0.4365, 0.7432], ["O", 0.3683, 0.377, 0.4631], ["O", 0.1633, 0.9914, 0.5592], ["Y", 0.7739, 0.0221, 0.5939], ["Al", 0.1763, 0.0428, 0.6142], ["Al", 0.9783, 0.5352, 0.6822], ["O", 0.0218, 0.4216, 0.6402], ["O", 0.7582, 0.2366, 0.7188], ["O", 0.6129, 0.0368, 0.5517], ["O", 0.8667, 0.3743, 0.4622], ["O", 0.4285, 0.5775, 0.8765], ["O", 0.2349, 0.7513, 0.8856], ["O", 0.1132, 0.9541, 0.733], ["Y", 0.7889, 0.3489, 0.5544], ["O", 0.0756, 0.354, 0.7826], ["O", 0.2152, 0.2215, 0.4924], ["Y", 0.2079, 0.5319, 0.8925], ["O", 0.0344, 0.7281, 0.7883], ["Y", 0.849, 0.423, 0.9], ["O", 0.4909, 0.5364, 0.5849], ["Y", 0.8106, 0.7492, 0.7253], ["Y", 0.9137, 0.2381, 0.766], ["O", 0.6487, 0.8377, 0.6968], ["O", 0.2971, 0.4512, 0.9538], ["O", 0.7964, 0.571, 0.6768]]}, "definitions": "The barrier for holes is the channel's valence edge less the insulator's, and that for electrons is the insulator's conduction edge less the channel's. By our own rule, the glass's valence edge passes over one filled level for every 20 anions, which in oxides usually puts it 0.2 to 0.7 eV under the highest, and with nitrogen can put it further. Its conduction edge passes over up to as many empty levels that are spread over fewer than ten atoms.", "run_times": ["r²SCAN and HSE06 on the channel's crystal in our DFT code (8 atoms): 120 s on 16 vCPUs (Intel Xeon).", "melt, quench and vibrations of the glass with PET-MAD, 6 runs (100 atoms): 1,628 to 1,835 s each on 4 vCPUs (AMD EPYC, Intel Xeon).", "r²SCAN relaxation of the glass in our DFT code, 6 runs (100 atoms): 88 to 340 s each on 16 vCPUs (AMD EPYC, Intel Xeon).", "levels of the glass in our DFT code, once with HSE06 and twice with dielectric-dependent PBE0, 6 runs (100 atoms): 212 to 380 s each on 16 vCPUs (AMD EPYC, Intel Xeon).", "melt and quench of the insulator on the channel with PET-MAD, 10 runs (219 atoms): 680 to 1,261 s each on 16 vCPUs (AMD EPYC, Intel Xeon).", "r²SCAN relaxation of the stack in our DFT code, 10 runs (219 atoms): 130 to 404 s each on 16 vCPUs (AMD EPYC, Intel Xeon)."]}